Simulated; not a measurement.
{"formula": "CaAuF6", "space_group": "P-1", "property": "band gap and magnetic moments under pressure", "method": {"name": "r²SCAN, from cells of slightly less and more volume with the shape and atoms relaxed, at 0 K", "program": "dft", "known_error": "In our tests of r²SCAN on nine mostly stiff crystals without moments, the gap's dE/d ln V was on average 1.0 eV from the measured one and its dE/dP 7 meV per GPa, though a soft crystal's error per GPa can be many times that, and those tests say nothing of a magnet's slopes."}, "notes": ["The slopes leave out spin–orbit coupling, which can change them.", "The remaining notes are on the crystal's structure and ground state.", "r²SCAN can choose the wrong magnetic order, or give one to a crystal that really has none."], "caution": "Some of these results are doubtful; see the notes after them.", "values": {"gap_slope_with_pressure_meV_per_GPa": 7.0, "gap_slope_with_log_volume_eV": -0.26, "least_direct_gap_slope_with_log_volume_eV": -0.23, "log_moment_slope_with_log_volume": -0.09, "hydrostatic_bulk_modulus_GPa": 36.7}, "structure": {"cell": {"a": 4.226, "b": 5.304, "c": 5.633, "alpha": 96.79, "beta": 111.68, "gamma": 101.35}, "sites": [["Ca", "1a", 0, 0, 0], ["Au", "1g", 0, 0.5, 0.5], ["F", "2i", 0.0726, 0.6804, 0.2379], ["F", "2i", 0.2576, 0.2537, 0.4405], ["F", "2i", 0.3823, 0.7904, 0.8485]], "relaxed_in": "r²SCAN", "starting_structure": "a calculated one from the Alexandria database"}, "ground_state": {"method": "r²SCAN", "program": "dft", "energy_above_hull_meV_per_atom": 67, "band_gap_eV": 1.14, "band_gap_with_spin_orbit_eV": 1.08, "magnetic_order": "antiferromagnetic"}, "notes_on_the_results": {"notes": ["With 2% less and more volume (steps of 0.02 in ln V), and the shape and atoms relaxed, in the same magnetic order, the pressure changes by +0.71 and −0.76 GPa, which is a bulk modulus of 36.7 GPa. Each 1% of volume changes a by 0.42%, b by 0.69% and c by 0.02%, and the angles too.", "The r²SCAN gap changes by +6 meV when squeezed and by −4 meV when stretched, so dE/d ln V is −0.26 eV and dE/dP is 7.0 meV per GPa.", "The least direct gap changes by +5 meV when squeezed and by −4 meV when stretched, so its dE/d ln V is −0.23 eV and its dE/dP is 6.2 meV per GPa.", "The integral of the spin density's size, which is 0.12 μB per atom, changes by +0.26% when squeezed and by −0.10% when stretched, so d ln m/d ln V is −0.09.", "A slope of under 1 eV in the volume is within the method's error, so even its sign is unsure.", "The remaining notes are on the crystal's structure and ground state.", "The crystal's relaxation began in space group R-3 with 8 atoms in the primitive cell, and didn't keep that symmetry.", "Without a U, the gap in r²SCAN of a compound with moments on an open d shell can be several times too narrow."]}, "run_times": {"this_property": ["r²SCAN relaxation in a fixed cell, 11 runs (16 atoms, 192 k-points, spin-polarised): from 23 s to 85 s (both of those: 5 steps) on 16 vCPUs, summing to 7.5 min.", "r²SCAN single point with band energies, 3 runs (16 atoms, 192 k-points, bands at 81 k-points, spin-polarised): 30 to 36 s each on 16 vCPUs (Intel Xeon), summing to 1.7 min.", "Together these used 2.4 vCPU-hours."]}}